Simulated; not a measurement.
{"formula": "Ta4FeGe", "space_group": "P4/mcc", "property": "altermagnetism and spin splitting", "method": {"name": "r²SCAN", "program": "dft", "known_error": "Its classing of a given order agreed with a second analysis for all 137 antiferromagnets in our tests, so it is as sure as the calculated order and structure."}, "notes": ["The values leave out spin–orbit coupling.", "The remaining notes are on the crystal's structure and ground state.", "r²SCAN puts the magnetic metals Cr, Fe and Co too low in energy beside many of their compounds, so one that has been made can seem unstable, most of all where that element is among its competing phases.", "r²SCAN can give a metal moments that are too large, or that the real one lacks, and can choose the wrong order."], "structure": {"cell": {"a": 6.252, "c": 5.012}, "sites": [["Ta", "8m", 0.1478, 0.3302, 0], ["Fe", "2a", 0, 0, 0.25], ["Ge", "2c", 0.5, 0.5, 0.25]], "relaxed_in": "r²SCAN", "starting_structure": "a calculated one, made by putting other elements into a structure from the Materials Project or the Crystallography Open Database and relaxing it with the learned potential PET-OMat"}, "values": {"is_altermagnet": false, "largest_spin_moment_within_a_sphere_μB": 1.46}, "ground_state": {"method": "r²SCAN", "program": "dft", "energy_above_hull_meV_per_atom": 44, "magnetic_order": "antiferromagnetic"}, "notes_on_the_results": {"notes": ["In the calculated order, spins are parallel out to 5.01 Å, and opposed in half of the Fe–Fe pairs at 6.25 Å and in half at 6.74 Å. The real crystal's pattern can be another.", "It isn't an altermagnet, since a translation takes one spin's atoms to the other's, which makes the two spins' bands the same at every k-point. None of the orders that were searched is one."]}}